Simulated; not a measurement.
{"material": "amorphous Sb₃₂Se₆₈", "family": "infrared chalcogenide glasses", "design": {"base": "Se", "second": "Sb", "second_percent": 32, "third": null, "third_percent": 0, "fourth": null, "fourth_percent": 0}, "nominal_atomic_percent": {"Sb": 32.0, "Se": 68.0}, "method": "One cell of this glass. A learned potential (a NEP) made a melt of about 100 atoms at 1400 K. The DFT code then cooled it on r²SCAN+rVV10's own forces, from 1200 to 300 K at 14 K/ps under 0.3 GPa, at Γ, with large-core PAW datasets, a cutoff of 300 eV, a smearing of 0.15 eV, steps of 10 fs and a loose convergence of the electrons. It then relaxed the atoms and the volume at 0 K, with its usual datasets. One cell's values scatter about the glass's. The load was chosen to bring six trial glasses near their measured densities when a learned potential cooled them. So fast a quench leaves more disorder than a real glass has, and the composition may really crystallise or unmix. The DFT code calculated the cells in r²SCAN+rVV10 at Γ, without spin. A cell counts as relaxed if no force is over 0.15 eV/Å. A learned potential proposes how the ions follow a strain or a field, and directions in which it slides are pinned. That can leave one cell's modulus a fifth too high. The moduli are Voigt's averages, an upper bound. Neighbours are counted within 0.4 Å of the sum of their covalent radii but not across four-membered rings, and their means are over the atoms. The mean bond length averages each kind of bond's median. The formation energy is from the elements' crystals, in the same build and at the same cutoff but on their own k-meshes, with no correction. The electrons' responses are plain r²SCAN's. ε∞ and the Born charges are by perturbation theory, on a shifted 2×2×2 mesh. The spectrum is the DFT code's, of independent electrons on a 2×2×2 mesh, with the empty bands raised by HSE06's shift. Tauc's line is fitted where α is 100,000 to 400,000 per cm. The index is at 1550 nm, from that spectrum alone. The index leaves out the defects' absorption, below the Tauc gap or under 0.25 eV in r²SCAN. From that cut up to the foot of the range of Tauc's fit, or to 0.2 eV above the cut if that is higher, ε₂ is capped by a curve of Tauc's form, (1 − cut/E)², which is scaled to meet the spectrum there, so that ε₂ falls to zero with no step. That shape is a choice. The cut, and the share of ε₂ that the cap keeps, are the whole glass's. A nearly gapless cell's index can be a fifth from the others'.", "check_against_measurements": "None of these values has been checked against measurements.", "atoms_in_the_cell": {"Sb": 32, "Se": 68}, "density_g_per_cm3": 4.888, "youngs_modulus_gpa": null, "mean_coordination": 2.34, "mean_bond_length_angstrom": 2.57, "formation_energy_ev_per_atom": -0.13, "static_dielectric_constant": 15.257, "refractive_index": 2.925, "tauc_gap_ev": 1.535, "bulk_modulus_gpa": null, "shear_modulus_gpa": null, "electronic_dielectric_constant": 8.656, "hse06_gap_between_levels_at_gamma_ev": 1.734, "failures": [], "structure_relaxed_by_dft": {"cubic_cell_side_angstrom": 14.655, "positions_angstrom": {"Sb": [[9.839, 0.967, 12.058], [2.142, 13.647, 4.23], [11.056, 12.337, 7.338], [12.948, 14.453, 9.571], [3.389, 8.063, 6.624], [4.774, 13.726, 13.909], [9.107, 10.793, 3.833], [10.994, 8.673, 9.253], [14.072, 9.252, 6.482], [0.957, 6.95, 11.097], [4.145, 1.153, 7.564], [14.1, 13.924, 1.828], [10.346, 0.019, 3.008], [0.668, 9.192, 14.481], [2.678, 4.613, 6.431], [9.851, 11.47, 11.35], [4.155, 9.942, 10.765], [4.46, 3.113, 13.284], [8.287, 2.961, 0.203], [11.312, 5.015, 7.863], [11.697, 1.421, 6.325], [0.264, 4.266, 3.682], [3.963, 3.962, 2.418], [6.136, 0.143, 10.338], [10.435, 4.012, 3.507], [8.739, 8.468, 0.906], [5.438, 11.885, 3.401], [0.888, 13.121, 13.119], [5.725, 0.826, 4.059], [7.941, 7.619, 7.15], [5.936, 4.46, 8.755], [13.846, 2.086, 13.952]], "Se": [[4.276, 9.058, 1.871], [10.345, 6.913, 6.379], [1.008, 11.276, 6.395], [11.279, 9.376, 11.765], [2.558, 13.432, 9.702], [13.854, 11.32, 13.905], [9.752, 3.265, 5.891], [12.075, 12.751, 2.921], [5.456, 7.54, 3.223], [10.893, 10.382, 5.686], [14.085, 3.35, 10.082], [9.132, 4.629, 9.285], [0.522, 12.575, 10.537], [2.664, 10.135, 5.179], [3.293, 3.943, 8.9], [7.209, 13.682, 2.807], [8.284, 13.875, 9.091], [7.362, 2.121, 11.444], [2.351, 5.824, 3.443], [10.643, 3.474, 12.187], [3.289, 5.857, 11.683], [11.711, 3.55, 14.26], [5.929, 7.872, 13.043], [12.082, 2.021, 3.02], [0.196, 0.654, 3.919], [3.909, 6.929, 13.686], [6.396, 5.638, 6.44], [9.229, 6.788, 12.669], [8.846, 11.68, 13.758], [3.108, 11.774, 13.323], [7.117, 5.781, 12.808], [1.609, 9.423, 11.308], [2.535, 3.844, 0.248], [10.377, 10.402, 0.367], [3.646, 11.565, 8.801], [12.455, 6.628, 9.658], [6.435, 12.897, 12.076], [9.81, 14.322, 5.681], [6.497, 2.216, 7.584], [0.146, 4.019, 6.295], [14.26, 7.147, 13.313], [13.464, 9.007, 1.758], [3.479, 0.827, 12.449], [7.574, 11.809, 8.29], [5.831, 2.11, 0.611], [11.024, 1.583, 8.815], [5.286, 13.909, 6.09], [0.273, 1.421, 9.08], [3.714, 0.133, 2.501], [13.281, 6.187, 4.152], [12.823, 6.76, 1.89], [1.155, 12.071, 2.381], [4.86, 8.36, 8.764], [13.0, 10.38, 8.591], [9.197, 0.57, 14.531], [0.508, 3.475, 12.156], [13.298, 13.617, 6.976], [10.248, 6.506, 0.138], [12.699, 0.284, 12.556], [7.85, 10.253, 10.117], [6.836, 10.475, 5.093], [3.238, 2.25, 5.385], [5.916, 5.674, 1.902], [1.12, 7.662, 7.749], [8.39, 6.84, 9.6], [5.921, 10.616, 1.157], [9.559, 8.292, 3.359], [8.28, 2.789, 2.811]]}}, "notes_on_the_results": {"why_null": "Values of youngs_modulus_gpa, bulk_modulus_gpa and shear_modulus_gpa that aren't known to be sound are left out."}, "run_times": ["melt and quench on a learned NEP in LAMMPS, and an anneal on PET-MAD-S 1.6, of which only 4 hot melts are used here, 6 runs (100 atoms): 782 to 1,170 s each on 4 vCPUs (AMD EPYC, Intel Xeon).", "r²SCAN+rVV10 dynamics in the DFT code, for one of a quench's four stages, 16 runs (100 atoms): 2,436 to 10,762 s each on 16 vCPUs (AMD EPYC, Intel Xeon).", "r²SCAN+rVV10 relaxation, 4 runs (100 atoms): 344 to 625 s each on 8 vCPUs (Intel Xeon).", "r²SCAN+rVV10 elastic constants in the DFT code, with the ions' moves proposed by the learned potential PET-MAD-S 1.6, 4 runs (100 atoms): 198 to 480 s each on 16 vCPUs (AMD EPYC, Intel Xeon).", "r²SCAN optical spectrum and HSE06 levels in the DFT code, 4 runs (100 atoms): 107 to 458 s each on 16 vCPUs (AMD EPYC, Intel Xeon).", "r²SCAN response to a field in the DFT code, 4 runs (100 atoms): 529 to 1,059 s each on 16 vCPUs (Intel Xeon).", "r²SCAN+rVV10 force constants in the DFT code, along moves proposed by the learned potential PET-MAD-S 1.6, 4 runs (100 atoms): 186 to 278 s each on 16 vCPUs (AMD EPYC, Intel Xeon)."]}